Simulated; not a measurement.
{"formula": "BaMgNiF6", "space_group": "P-31c", "property": "phonon spectrum", "method": {"name": "harmonic phonons by finite displacements in r²SCAN+U", "program": "Our DFT code for the forces and phonopy 4.13 for the interpolation, with our own scripts for the force constants and sums", "known_error": "In our tests of r²SCAN, 11 of 136 crystals with a measured structure had an imaginary mode, and in 7 crystals whose lowest mode was at 20i to 73i cm⁻¹, VASP's lay within 9 cm⁻¹ of it."}, "notes": ["The force constants are from frozen waves at 4 distinct wavevectors, on a superlattice that is at least 10 Å across.", "The LO–TO splitting is from Born charges and ε∞ found by perturbation theory in our DFT code with PBEsol+U, on the crystal as relaxed in PBEsol+U, with a U of 6.2 eV on Ni, so the longitudinal modes and the highest frequency are less sure than the rest.", "The zone's boundary is listed only where a wave doubles the cell.", "The dispersion's lines are in the reciprocal axes of the conventional cell, and run from Γ up to the wave that doubles the primitive cell. A point with * is interpolated, which is least sure for the lowest branches, and can make a real mode imaginary. At ζ = 0 the longitudinal modes have their shift for that direction.", "A negative frequency is an imaginary one.", "The remaining notes are on the crystal's structure and ground state.", "In our tests on five chlorides and bromides, the gap in r²SCAN with a U was up to 1.5 eV too narrow. We have tested no fluoride, whose gap may be several eV too narrow.", "r²SCAN+U can choose the wrong magnetic order, or give one to a crystal that really has none."], "caution": "Some of these results are doubtful; see the notes after them.", "values": {"has_imaginary_modes": true, "most_imaginary_frequency_cm-1": -14, "most_imaginary_at": "M", "highest_frequency_cm-1": 530, "optical_frequencies_at_gamma_cm-1": [73, 73, 78, 78, 80, 94, 100, 100, 118, 118, 130, 130, 133, 180, 186, 190, 195, 200, 200, 207, 207, 231, 234, 287, 287, 291, 291, 310, 310, 310, 310, 323, 323, 331, 331, 382, 382, 385, 385, 385, 391, 407, 409, 432, 441, 441, 447, 447, 457, 461, 528], "frequencies_at_zone_boundary_cm-1": {"M": [-14, 36, 42, 66, 77, 80, 87, 90, 95, 100, 126, 131, 136, 137, 153, 156, 158, 172, 173, 177, 196, 198, 209, 213, 242, 247, 258, 261, 293, 295, 296, 301, 310, 312, 337, 347, 358, 361, 370, 373, 390, 400, 401, 410, 423, 425, 426, 427, 439, 447, 454, 461, 483, 503], "L": [31, 31, 60, 60, 67, 67, 90, 90, 98, 98, 131, 131, 135, 135, 156, 156, 164, 164, 173, 173, 197, 197, 212, 212, 245, 245, 260, 260, 295, 295, 298, 298, 311, 311, 344, 344, 356, 356, 371, 371, 392, 392, 410, 410, 421, 421, 427, 427, 446, 446, 456, 456, 493, 493], "A": [42, 42, 42, 42, 65, 65, 94, 94, 94, 94, 121, 121, 124, 124, 124, 124, 187, 187, 190, 190, 203, 203, 203, 203, 241, 241, 289, 289, 289, 289, 310, 310, 310, 310, 327, 327, 327, 327, 384, 384, 384, 384, 392, 392, 408, 408, 444, 444, 444, 444, 459, 459, 530, 530]}, "dispersion_cm-1": {"(ζ, 0, 0)": {"ζ = 0": [0, 0, 0, 73, 73, 78, 78, 80, 94, 100, 117, 118, 129, 130, 130, 133, 180, 186, 190, 195, 200, 204, 207, 207, 231, 234, 287, 288, 291, 291, 309, 310, 310, 311, 323, 328, 331, 331, 382, 385, 385, 385, 391, 407, 409, 426, 432, 441, 447, 447, 457, 461, 512, 528], "ζ = 1/4*": [17, 47, 58, 69, 73, 79, 81, 83, 92, 94, 120, 122, 129, 137, 138, 139, 166, 167, 169, 183, 208, 211, 214, 218, 241, 245, 273, 277, 292, 296, 296, 297, 305, 309, 336, 337, 340, 344, 379, 383, 386, 391, 395, 417, 419, 421, 425, 441, 445, 447, 456, 473, 489, 509], "ζ = 1/2": [-14, 36, 42, 66, 77, 80, 87, 90, 95, 100, 126, 131, 136, 137, 153, 156, 158, 172, 173, 177, 196, 198, 209, 213, 242, 247, 258, 261, 293, 295, 296, 301, 310, 312, 337, 347, 358, 361, 370, 373, 390, 400, 401, 410, 423, 425, 426, 427, 439, 447, 454, 461, 483, 503]}, "(ζ, ζ, 0)": {"ζ = 0": [0, 0, 0, 73, 73, 78, 78, 80, 94, 100, 117, 118, 129, 130, 130, 133, 180, 186, 190, 195, 200, 204, 207, 207, 231, 234, 287, 288, 291, 291, 309, 310, 310, 311, 323, 328, 331, 331, 382, 385, 385, 385, 391, 407, 409, 426, 432, 441, 447, 447, 457, 461, 512, 528], "ζ = 1/3*": [50, 50, 65, 65, 81, 81, 86, 86, 94, 102, 118, 121, 124, 125, 149, 149, 169, 169, 185, 185, 196, 196, 208, 210, 254, 254, 265, 265, 281, 281, 286, 286, 319, 319, 342, 342, 369, 369, 369, 375, 384, 405, 405, 405, 414, 414, 431, 431, 440, 440, 463, 478, 478, 487], "ζ = 1/2": [-14, 36, 42, 66, 77, 80, 87, 90, 95, 100, 126, 131, 136, 137, 153, 156, 158, 172, 173, 177, 196, 198, 209, 213, 242, 247, 258, 261, 293, 295, 296, 301, 310, 312, 337, 347, 358, 361, 370, 373, 390, 400, 401, 410, 423, 425, 426, 427, 439, 447, 454, 461, 483, 503]}, "(0, 0, ζ)": {"ζ = 0": [0, 0, 0, 73, 73, 78, 78, 94, 100, 100, 111, 118, 118, 130, 130, 133, 180, 186, 191, 195, 200, 200, 207, 207, 231, 250, 287, 287, 291, 291, 309, 309, 310, 310, 323, 323, 331, 331, 382, 382, 385, 385, 391, 392, 407, 409, 441, 441, 447, 447, 457, 461, 528, 528], "ζ = 1/4*": [21, 21, 35, 60, 60, 86, 87, 87, 99, 99, 114, 119, 119, 128, 128, 130, 182, 187, 190, 194, 201, 201, 206, 206, 234, 248, 287, 287, 290, 290, 310, 310, 310, 310, 324, 324, 330, 330, 382, 382, 385, 385, 391, 392, 407, 409, 442, 442, 446, 446, 458, 460, 528, 529], "ζ = 1/2": [42, 42, 42, 42, 65, 65, 94, 94, 94, 94, 121, 121, 124, 124, 124, 124, 187, 187, 190, 190, 203, 203, 203, 203, 241, 241, 289, 289, 289, 289, 310, 310, 310, 310, 327, 327, 327, 327, 384, 384, 384, 384, 392, 392, 408, 408, 444, 444, 444, 444, 459, 459, 530, 530]}}, "density_of_states": {"bin_width_cm-1": 40, "percent_of_modes": [2, 9, 8, 11, 7, 7, 7, 12, 6, 9, 10, 8, 3, 0], "percent_imaginary": "<0.1"}, "mean_frequency_cm-1": null, "zero_point_energy_meV_per_atom": null, "vibrational_entropy_J_per_K_mol_atoms": null, "isochoric_heat_capacity_J_per_K_mol_atoms": null}, "structure": {"cell": {"a": 5.296, "c": 11.162}, "sites": [["Ba", "2b", 0, 0, 0], ["Mg", "2c", "1/3", "2/3", 0.25], ["Ni", "2d", "2/3", "1/3", 0.25], ["F", "12i", 0.0032, 0.3791, 0.1502]], "relaxed_in": "r²SCAN+U (U = 2.4 eV on Ni)", "starting_structure": "a calculated one from the Alexandria database"}, "ground_state": {"method": "r²SCAN+U", "program": "our DFT code", "energy_above_hull_meV_per_atom": 28, "magnetic_order": "ferromagnetic", "kind_of_order_is_decided_in_this_method": false}, "notes_on_the_results": {"notes": ["There are imaginary modes at 1 of the 4 wavevectors that were calculated. The lowest calculated mode is 14i cm⁻¹ at M. It has 45% of its kinetic energy on F, 40% on Ba and 11% on Ni, and moves the atoms mostly perpendicular to c. F moves furthest. So the crystal would probably distort at 0 K, unless zero-point motion prevents it. Heat can make such a structure stable, which harmonic phonons can't show.", "The optical frequencies at Γ are without the shift of the longitudinal modes, which takes none above the highest.", "The sums over the modes don't count as values, since they need every mode to be real. With every imaginary mode taken as a real one of the same size, the sums over the zone give a mean frequency of 261 cm⁻¹, a zero-point energy of 48.5 meV per atom, and at 298 K an entropy of 26.0 and a heat capacity of 21.4 J/(K·mol of atoms). The lowest gap in the spectrum runs from 219 to 231 cm⁻¹.", "The forces are those of its calculated ferromagnetic order at 0 K.", "The remaining notes are on the crystal's structure and ground state.", "The magnetic order is undecided, since the lowest states are too close to rank with confidence."]}, "run_times": {"this_property": ["Our DFT code, r²SCAN+U single point (18 atoms, 72 k-points, spin-polarised): 20 s on 4 vCPUs (AMD EPYC).", "Our DFT code, r²SCAN+U single point, 47 runs (spin-polarised): from 21 s (18 atoms, 72 k-points) to 67 s (36 atoms, 36 k-points) on 16 vCPUs (AMD EPYC), summing to 35 min.", "Our DFT code, PBEsol+U single point, 2 runs (18 atoms, spin-polarised): 8 s (48 k-points) and 26 s (196 k-points) on 4 vCPUs (AMD EPYC).", "Our DFT code, PBEsol+U relaxation (18 atoms, 48 k-points, spin-polarised, 5 steps): 9 s on 16 vCPUs (AMD EPYC).", "Our DFT code, PBEsol+U single point with band energies, 2 runs (18 atoms, 196 k-points, spin-polarised): 13 s (bands at 37 k-points) and 15 s (bands at 34 k-points) on 16 vCPUs (AMD EPYC).", "Our DFT code, PBEsol+U DFPT permittivity and Born charges with their ground state (18 atoms, 48 k-points, further k-points of its own for the field's response, spin-polarised): 28 s on 16 vCPUs (AMD EPYC).", "phonopy, phonon spectrum and thermal properties from given force constants (18 atoms): 14 s on 4 vCPUs (Intel Xeon).", "phonopy, phonon density of states from given force constants (18 atoms): 6 s on 4 vCPUs (Intel Xeon).", "phonopy, phonon dispersion from given force constants (18 atoms): 3 s on 4 vCPUs (Intel Xeon).", "Together these used 9.8 vCPU-hours."]}}